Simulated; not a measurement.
{"material": "amorphous Y₀.₆B₀.₄O₁.₅ on Si", "family": "amorphous insulators on silicon, germanium and other cubic channels", "design": {"channel": "Si", "host": "Y", "guest": "B", "share": 0.4, "nitrogen": 0}, "what": "one periodic stack of amorphous Y₀.₆B₀.₄O₁.₅ and Si(001), with two interfaces", "formula": "Y29B19O88Si88", "method": "A stack is periodic, with two abrupt interfaces on Si(001), and has no native oxide, interlayer, hydrogen or fixed charge. The insulator has just enough extra anions to take the electrons of the faces' cut bonds. The insulator was melted and quenched between the faces by the learned potential PET-MAD, with every mass set to 25 u, under restraints that keep the channel whole, its back bonds free of anions, the anions apart and the film unpolarised. Then r²SCAN relaxed it for up to about eight steps at one k-point, with the channel's inner planes held, and lined up the two sides by the potentials at their atoms. The insulator's edges are medians over 6 cells of the glass alone, which PET-MAD quenched and r²SCAN relaxed. They are from PBE0 with 1/ε∞ of exact exchange, in one snapshot of PET-MAD's zero-point and 300 K vibrations. The channel's edges are HSE06's at r²SCAN's lattice, with the valence edge raised as spin–orbit coupling raises r²SCAN's. The code is our DFT code, but for the channel's lattice and spin–orbit shift and the glass's ε∞, which are VASP's.", "check_against_measurements": {"summary": "This method failed its check, against internal photoemission from one group on 12 channels and photoemission from seven groups on silicon. Between channels, a change in the insulator's conduction edge over the channel's valence edge was 0.68 eV off (root mean square), where 0.5 was allowed and predicting no change gives 0.70. A change of insulator was 0.69 eV off for electrons, against 0.64, and 0.87 for holes, against 0.92. Without silica, both were about twice as far off as predicting no change. Against internal photoemission, the conduction edges of insulators other than silica lay 0.5 eV too low on silicon, on average, and 0.5 eV too high on germanium. Barriers for holes were 0.7 eV too high on average, and Al₂O₃'s and HfO₂'s on silicon 0.9 to 2.3 eV too high. Nine of the alloy channels weren't compared, SiGe among them. The channel's gap, which the barrier for electrons subtracts, is unchecked, as are the density, the permittivity and the bonds.", "properties": {}}, "caveats": ["The potential feels no long-range field, and it sets where the ions near the interface end up, and so the interface's dipole. Melting eight pairs again in r²SCAN moved their mean barriers by up to 0.7 eV, and the standard errors leave that out.", "A stack has a gap if r²SCAN gives it over 0.3 eV at its one k-point. The others are averaged in, and the mean is unsound if they are the majority.", "By our own rule, a cell is partly crystallised if its cations' strongest Bragg peak is over half a perfect crystal's. Glassy ones have 0.15 to 0.4 of it, and some lie between.", "The hybrid's gaps of these glasses can miss those of real films by about 2 eV either way. Silica's is 9.9 eV against a measured 8.9 (Afanas'ev and Stesmans, 2000)."], "against_photoemission": "This very pair wasn't compared. In the check's Y₂O₃ on Si, the insulator's conduction edge over the channel's valence edge is 0.13 eV below the median of 2 series of measurements (whose values span 0.4 eV), and the barrier for holes is 0.14 eV below the median of 2 series of measurements (whose values span 0.8 eV). This design may miss by another amount.", "this_stack": {"electron_barrier_ev": 2.353, "hole_barrier_ev": 3.349, "r2scan_gap_at_one_k_point_ev": 1.225}, "mean_of_all_stacks": {"electron_barrier_ev": 2.144, "hole_barrier_ev": 3.558, "percent_with_a_gap": 100.0}, "partly_crystallised": false, "strongest_bragg_peak_of_the_cations": 0.24, "mean_atom_of_the_channel_faces": {"bonds_to_insulator_anions": 2.0, "bonds_to_insulator_cations": 0.0, "bonds_along_the_face": 0.0, "share_with_under_four_bonds": 0.0}, "largest_force_left_ev_angstrom": 0.391, "quench_ps": 13.8, "structure_from_learned_potential": {"lattice_angstrom": [[10.88, 0.0, 0.0], [0.0, 10.88, 0.0], [0.0, 0.0, 31.964]], "sites_fractional": [["Si", 0.9692, 0.976, 0.4277], ["Si", 0.2625, 0.2726, 0.4249], ["Si", 0.0295, 0.5193, 0.4243], ["Si", 0.2329, 0.7282, 0.4261], ["Si", 0.5183, 0.0229, 0.4245], ["Si", 0.7266, 0.2278, 0.4289], ["Si", 0.482, 0.4662, 0.4299], ["Si", 0.7594, 0.7586, 0.4229], ["Si", 0.1314, 0.3809, 0.3802], ["Si", 0.374, 0.1296, 0.3838], ["Si", 0.1221, 0.8738, 0.3862], ["Si", 0.3787, 0.618, 0.3862], ["Si", 0.6217, 0.3672, 0.3846], ["Si", 0.8719, 0.1251, 0.3849], ["Si", 0.6218, 0.8756, 0.3827], ["Si", 0.8767, 0.6201, 0.3832], ["Si", 0.9994, 0.2503, 0.3416], ["Si", 0.2486, 0.9994, 0.3425], ["Si", 0.9995, 0.7504, 0.3409], ["Si", 0.2551, 0.5047, 0.3392], ["Si", 0.4985, 0.2489, 0.3398], ["Si", 0.7502, 0.9997, 0.3405], ["Si", 0.4973, 0.7474, 0.3417], ["Si", 0.7478, 0.4954, 0.3419], ["Si", 0.125, 0.125, 0.2978], ["Si", 0.375, 0.375, 0.2978], ["Si", 0.125, 0.625, 0.2978], ["Si", 0.375, 0.875, 0.2978], ["Si", 0.625, 0.125, 0.2978], ["Si", 0.875, 0.375, 0.2978], ["Si", 0.625, 0.625, 0.2978], ["Si", 0.875, 0.875, 0.2978], ["Si", 0.0, 0.0, 0.2553], ["Si", 0.25, 0.25, 0.2553], ["Si", 0.0, 0.5, 0.2553], ["Si", 0.25, 0.75, 0.2553], ["Si", 0.5, 0.0, 0.2553], ["Si", 0.75, 0.25, 0.2553], ["Si", 0.5, 0.5, 0.2553], ["Si", 0.75, 0.75, 0.2553], ["Si", 0.125, 0.375, 0.2127], ["Si", 0.375, 0.125, 0.2127], ["Si", 0.125, 0.875, 0.2127], ["Si", 0.375, 0.625, 0.2127], ["Si", 0.625, 0.375, 0.2127], ["Si", 0.875, 0.125, 0.2127], ["Si", 0.625, 0.875, 0.2127], ["Si", 0.875, 0.625, 0.2127], ["Si", 0.0, 0.25, 0.1702], ["Si", 0.25, 0.0, 0.1702], ["Si", 0.0, 0.75, 0.1702], ["Si", 0.25, 0.5, 0.1702], ["Si", 0.5, 0.25, 0.1702], ["Si", 0.75, 0.0, 0.1702], ["Si", 0.5, 0.75, 0.1702], ["Si", 0.75, 0.5, 0.1702], ["Si", 0.125, 0.125, 0.1276], ["Si", 0.375, 0.375, 0.1276], ["Si", 0.125, 0.625, 0.1276], ["Si", 0.375, 0.875, 0.1276], ["Si", 0.625, 0.125, 0.1276], ["Si", 0.875, 0.375, 0.1276], ["Si", 0.625, 0.625, 0.1276], ["Si", 0.875, 0.875, 0.1276], ["Si", 0.0023, 0.0004, 0.0845], ["Si", 0.2502, 0.2515, 0.083], ["Si", 0.0009, 0.5014, 0.0832], ["Si", 0.2488, 0.7504, 0.0871], ["Si", 0.5085, 0.9944, 0.0859], ["Si", 0.7486, 0.2527, 0.085], ["Si", 0.5006, 0.4972, 0.0842], ["Si", 0.756, 0.7469, 0.0831], ["Si", 0.1253, 0.3786, 0.0387], ["Si", 0.3881, 0.1241, 0.0452], ["Si", 0.1367, 0.88, 0.0431], ["Si", 0.3677, 0.6223, 0.0452], ["Si", 0.6268, 0.3769, 0.0395], ["Si", 0.88, 0.1318, 0.0436], ["Si", 0.6366, 0.875, 0.0406], ["Si", 0.8844, 0.6306, 0.0373], ["Si", 0.9754, 0.2752, 0.9974], ["Si", 0.2895, 0.984, 0.0023], ["Si", 0.0412, 0.7427, 0.9971], ["Si", 0.2348, 0.5215, 0.9961], ["Si", 0.5292, 0.2154, 0.9992], ["Si", 0.7503, 0.0217, 0.9993], ["Si", 0.4775, 0.766, 0.0075], ["Si", 0.7699, 0.4865, 0.9964], ["O", 0.8883, 0.1921, 0.7], ["B", 0.6352, 0.6436, 0.6907], ["O", 0.6254, 0.1191, 0.442], ["B", 0.0003, 0.1803, 0.7319], ["O", 0.3634, 0.317, 0.7851], ["O", 0.8866, 0.9245, 0.7467], ["O", 0.7933, 0.9298, 0.6446], ["B", 0.8191, 0.8515, 0.61], ["Y", 0.8849, 0.7922, 0.6906], ["B", 0.4024, 0.8166, 0.6318], ["O", 0.2871, 0.5676, 0.5269], ["Y", 0.925, 0.7889, 0.8076], ["O", 0.8332, 0.9085, 0.5723], ["Y", 0.605, 0.9727, 0.6732], ["O", 0.8974, 0.4505, 0.5603], ["Y", 0.0579, 0.14, 0.8325], ["B", 0.9943, 0.9805, 0.7578], ["Y", 0.0613, 0.0299, 0.9316], ["Y", 0.7493, 0.2035, 0.7549], ["O", 0.4112, 0.0417, 0.6624], ["O", 0.0573, 0.0593, 0.7296], ["Y", 0.3776, 0.1291, 0.8983], ["O", 0.292, 0.4635, 0.9535], ["O", 0.3334, 0.1955, 0.7065], ["B", 0.5734, 0.444, 0.7316], ["B", 0.3272, 0.8431, 0.7656], ["Y", 0.7807, 0.5212, 0.4982], ["O", 0.1693, 0.5383, 0.7634], ["O", 0.3884, 0.3517, 0.8804], ["O", 0.1346, 0.629, 0.9803], ["Y", 0.4534, 0.4683, 0.6451], ["O", 0.299, 0.7942, 0.4658], ["O", 0.3899, 0.5758, 0.5907], ["O", 0.8385, 0.7295, 0.6193], ["B", 0.2657, 0.2657, 0.8061], ["O", 0.1832, 0.1671, 0.8903], ["O", 0.9491, 0.3085, 0.8547], ["O", 0.4699, 0.7978, 0.5121], ["O", 0.0383, 0.9579, 0.797], ["O", 0.912, 0.454, 0.7465], ["O", 0.4699, 0.2523, 0.65], ["Y", 0.9919, 0.2251, 0.4882], ["Y", 0.8073, 0.2423, 0.8899], ["B", 0.2808, 0.8653, 0.881], ["O", 0.5438, 0.629, 0.8973], ["O", 0.0904, 0.6779, 0.8124], ["Y", 0.8581, 0.8419, 0.5093], ["B", 0.9586, 0.3383, 0.5575], ["O", 0.6749, 0.5652, 0.5529], ["Y", 0.0834, 0.5442, 0.523], ["O", 0.9056, 0.7654, 0.8766], ["O", 0.3872, 0.9327, 0.8794], ["O", 0.7125, 0.5281, 0.9523], ["O", 0.3854, 0.8731, 0.9897], ["O", 0.1633, 0.9089, 0.8858], ["B", 0.407, 0.8492, 0.4813], ["O", 0.5324, 0.5764, 0.8123], ["O", 0.4983, 0.1441, 0.833], ["O", 0.8853, 0.6726, 0.7482], ["O", 0.7942, 0.2907, 0.4687], ["O", 0.1722, 0.3349, 0.8229], ["Y", 0.0012, 0.4635, 0.8118], ["Y", 0.4995, 0.4405, 0.9292], ["B", 0.574, 0.7022, 0.9312], ["O", 0.515, 0.8364, 0.627], ["Y", 0.1849, 0.9744, 0.676], ["O", 0.9045, 0.2248, 0.5577], ["O", 0.6562, 0.3948, 0.8823], ["O", 0.3694, 0.3697, 0.4422], ["O", 0.069, 0.2796, 0.7077], ["O", 0.8671, 0.3749, 0.9846], ["O", 0.9364, 0.3287, 0.6435], ["O", 0.6679, 0.78, 0.9268], ["O", 0.5554, 0.5095, 0.4718], ["O", 0.9221, 0.0608, 0.8803], ["B", 0.6177, 0.1333, 0.8457], ["O", 0.1645, 0.5964, 0.5868], ["O", 0.1302, 0.6239, 0.4442], ["Y", 0.7724, 0.5257, 0.6115], ["O", 0.6237, 0.3647, 0.7598], ["O", 0.2636, 0.4931, 0.6696], ["O", 0.709, 0.1949, 0.8238], ["O", 0.2527, 0.1406, 0.8049], ["O", 0.8651, 0.8649, 0.4354], ["B", 0.9651, 0.2846, 0.6806], ["O", 0.6489, 0.083, 0.8836], ["Y", 0.7755, 0.9199, 0.8941], ["O", 0.6903, 0.7907, 0.8317], ["Y", 0.5264, 0.3775, 0.8262], ["O", 0.9554, 0.2041, 0.7725], ["O", 0.6629, 0.7574, 0.7052], ["O", 0.4715, 0.2492, 0.9537], ["Y", 0.1363, 0.6358, 0.6546], ["O", 0.9769, 0.0161, 0.4774], ["O", 0.8276, 0.5704, 0.8239], ["B", 0.916, 0.5604, 0.7262], ["O", 0.6482, 0.5466, 0.7213], ["O", 0.0248, 0.8183, 0.954], ["O", 0.9794, 0.4525, 0.467], ["O", 0.0153, 0.2247, 0.9519], ["O", 0.6403, 0.12, 0.987], ["O", 0.7247, 0.7135, 0.4702], ["Y", 0.8864, 0.1225, 0.6201], ["O", 0.0778, 0.8068, 0.6825], ["B", 0.4035, 0.1613, 0.6733], ["Y", 0.4927, 0.6125, 0.5287], ["Y", 0.1793, 0.3677, 0.8969], ["O", 0.0565, 0.057, 0.6358], ["O", 0.9427, 0.583, 0.6839], ["O", 0.4465, 0.9572, 0.4628], ["Y", 0.0945, 0.7081, 0.8958], ["O", 0.6342, 0.3655, 0.6244], ["O", 0.0651, 0.5197, 0.882], ["O", 0.6664, 0.1488, 0.6407], ["O", 0.5068, 0.6787, 0.9666], ["O", 0.4306, 0.8739, 0.7885], ["Y", 0.2575, 0.3874, 0.7261], ["O", 0.2919, 0.9279, 0.7371], ["O", 0.2516, 0.0491, 0.9592], ["Y", 0.4144, 0.0805, 0.7659], ["O", 0.6024, 0.0788, 0.7333], ["O", 0.2733, 0.7295, 0.7726], ["O", 0.6088, 0.6036, 0.6518], ["Y", 0.4769, 0.7554, 0.8428], ["O", 0.8268, 0.9916, 0.9574], ["O", 0.293, 0.7386, 0.876], ["O", 0.2896, 0.7977, 0.6396], ["O", 0.4625, 0.4386, 0.714], ["O", 0.0734, 0.3441, 0.5388], ["B", 0.5983, 0.2512, 0.6371], ["Y", 0.6924, 0.6458, 0.7811], ["B", 0.1786, 0.6501, 0.7823], ["O", 0.9301, 0.6683, 0.5145], ["Y", 0.7551, 0.6038, 0.8847], ["B", 0.2795, 0.5799, 0.5699], ["O", 0.1701, 0.2194, 0.4593]]}, "structure_after_r2scan": {"lattice_angstrom": [[10.88, 0.0, 0.0], [0.0, 10.88, 0.0], [0.0, 0.0, 31.964]], "sites_fractional": [["Si", 0.967, 0.9779, 0.4269], ["Si", 0.259, 0.2753, 0.4247], ["Si", 0.0252, 0.5226, 0.4232], ["Si", 0.2302, 0.7291, 0.4255], ["Si", 0.5159, 0.0252, 0.4238], ["Si", 0.7227, 0.2292, 0.4281], ["Si", 0.4779, 0.467, 0.4285], ["Si", 0.7568, 0.7614, 0.4213], ["Si", 0.1288, 0.383, 0.38], ["Si", 0.3711, 0.1314, 0.384], ["Si", 0.1208, 0.8756, 0.3861], ["Si", 0.376, 0.6194, 0.386], ["Si", 0.6189, 0.3684, 0.3839], ["Si", 0.8704, 0.1276, 0.3847], ["Si", 0.6185, 0.8777, 0.3821], ["Si", 0.8738, 0.6221, 0.3823], ["Si", 0.9992, 0.2508, 0.3413], ["Si", 0.2488, 0.9996, 0.3422], ["Si", 0.9997, 0.7513, 0.3405], ["Si", 0.2542, 0.5045, 0.3389], ["Si", 0.497, 0.2482, 0.3395], ["Si", 0.75, 0.9998, 0.3403], ["Si", 0.4963, 0.7472, 0.3412], ["Si", 0.7467, 0.495, 0.3413], ["Si", 0.125, 0.125, 0.2978], ["Si", 0.375, 0.375, 0.2978], ["Si", 0.125, 0.625, 0.2978], ["Si", 0.375, 0.875, 0.2978], ["Si", 0.625, 0.125, 0.2978], ["Si", 0.875, 0.375, 0.2978], ["Si", 0.625, 0.625, 0.2978], ["Si", 0.875, 0.875, 0.2978], ["Si", 0.0, 0.0, 0.2553], ["Si", 0.25, 0.25, 0.2553], ["Si", 0.0, 0.5, 0.2553], ["Si", 0.25, 0.75, 0.2553], ["Si", 0.5, 0.0, 0.2553], ["Si", 0.75, 0.25, 0.2553], ["Si", 0.5, 0.5, 0.2553], ["Si", 0.75, 0.75, 0.2553], ["Si", 0.125, 0.375, 0.2127], ["Si", 0.375, 0.125, 0.2127], ["Si", 0.125, 0.875, 0.2127], ["Si", 0.375, 0.625, 0.2127], ["Si", 0.625, 0.375, 0.2127], ["Si", 0.875, 0.125, 0.2127], ["Si", 0.625, 0.875, 0.2127], ["Si", 0.875, 0.625, 0.2127], ["Si", 0.0, 0.25, 0.1702], ["Si", 0.25, 0.0, 0.1702], ["Si", 0.0, 0.75, 0.1702], ["Si", 0.25, 0.5, 0.1702], ["Si", 0.5, 0.25, 0.1702], ["Si", 0.75, 0.0, 0.1702], ["Si", 0.5, 0.75, 0.1702], ["Si", 0.75, 0.5, 0.1702], ["Si", 0.125, 0.125, 0.1276], ["Si", 0.375, 0.375, 0.1276], ["Si", 0.125, 0.625, 0.1276], ["Si", 0.375, 0.875, 0.1276], ["Si", 0.625, 0.125, 0.1276], ["Si", 0.875, 0.375, 0.1276], ["Si", 0.625, 0.625, 0.1276], ["Si", 0.875, 0.875, 0.1276], ["Si", 0.0022, 0.0003, 0.0847], ["Si", 0.2503, 0.2509, 0.0838], ["Si", 0.9988, 0.5036, 0.0839], ["Si", 0.247, 0.7515, 0.0867], ["Si", 0.5067, 0.995, 0.0861], ["Si", 0.7478, 0.254, 0.085], ["Si", 0.5008, 0.4968, 0.0842], ["Si", 0.7553, 0.7462, 0.0833], ["Si", 0.1246, 0.3797, 0.0414], ["Si", 0.3849, 0.1234, 0.045], ["Si", 0.1321, 0.8797, 0.0419], ["Si", 0.3659, 0.6204, 0.0458], ["Si", 0.6248, 0.376, 0.0384], ["Si", 0.8813, 0.1338, 0.0446], ["Si", 0.6337, 0.8737, 0.0414], ["Si", 0.8819, 0.6297, 0.0366], ["Si", 0.9805, 0.2768, 0.9992], ["Si", 0.288, 0.9818, 0.0023], ["Si", 0.037, 0.7407, 0.9959], ["Si", 0.2297, 0.5203, 0.998], ["Si", 0.5268, 0.2132, 0.9992], ["Si", 0.7479, 0.0236, 0.0029], ["Si", 0.4748, 0.764, 0.0082], ["Si", 0.7713, 0.4819, 0.9958], ["O", 0.8636, 0.201, 0.6992], ["B", 0.6078, 0.6574, 0.6868], ["O", 0.6229, 0.12, 0.442], ["B", 0.9755, 0.1914, 0.7317], ["O", 0.3428, 0.309, 0.7819], ["O", 0.8602, 0.9345, 0.743], ["O", 0.7797, 0.9345, 0.642], ["B", 0.807, 0.8532, 0.6083], ["Y", 0.8609, 0.7966, 0.6897], ["B", 0.3806, 0.8264, 0.6291], ["O", 0.2743, 0.5723, 0.5257], ["Y", 0.8881, 0.8, 0.8057], ["O", 0.8239, 0.9092, 0.5706], ["Y", 0.5887, 0.9754, 0.6708], ["O", 0.8813, 0.451, 0.5583], ["Y", 0.0427, 0.1377, 0.833], ["B", 0.9662, 0.99, 0.7556], ["Y", 0.06, 0.03, 0.9323], ["Y", 0.725, 0.217, 0.7526], ["O", 0.3944, 0.0433, 0.6628], ["O", 0.0325, 0.0708, 0.7291], ["Y", 0.3651, 0.1219, 0.8992], ["O", 0.2811, 0.457, 0.9553], ["O", 0.3021, 0.1999, 0.7018], ["B", 0.5449, 0.4589, 0.7302], ["B", 0.2964, 0.8436, 0.7632], ["Y", 0.7702, 0.5225, 0.4955], ["O", 0.1405, 0.5362, 0.7647], ["O", 0.3644, 0.3437, 0.8815], ["O", 0.1314, 0.6269, 0.982], ["Y", 0.4308, 0.4705, 0.6427], ["O", 0.2974, 0.7938, 0.4654], ["O", 0.3768, 0.5842, 0.5893], ["O", 0.8243, 0.731, 0.6185], ["B", 0.2455, 0.257, 0.8034], ["O", 0.1719, 0.1578, 0.8889], ["O", 0.9451, 0.3043, 0.8598], ["O", 0.465, 0.8044, 0.5126], ["O", 0.0051, 0.9652, 0.7955], ["O", 0.8646, 0.4655, 0.749], ["O", 0.4471, 0.2538, 0.647], ["Y", 0.9861, 0.2263, 0.4867], ["Y", 0.7829, 0.2467, 0.8859], ["B", 0.2749, 0.8616, 0.8786], ["O", 0.5303, 0.6252, 0.8973], ["O", 0.0585, 0.6838, 0.811], ["Y", 0.8523, 0.8443, 0.5077], ["B", 0.9444, 0.3401, 0.5558], ["O", 0.6614, 0.5672, 0.5503], ["Y", 0.0716, 0.5459, 0.5217], ["O", 0.885, 0.7688, 0.8755], ["O", 0.3822, 0.9268, 0.8795], ["O", 0.717, 0.5253, 0.951], ["O", 0.3838, 0.8708, 0.9899], ["O", 0.1581, 0.9077, 0.8851], ["B", 0.4038, 0.8525, 0.4806], ["O", 0.5068, 0.5644, 0.8128], ["O", 0.4808, 0.1379, 0.8318], ["O", 0.8562, 0.6806, 0.7495], ["O", 0.7873, 0.294, 0.4684], ["O", 0.1552, 0.3256, 0.8214], ["Y", 0.9921, 0.4579, 0.8149], ["Y", 0.4798, 0.4352, 0.9289], ["B", 0.557, 0.7024, 0.9302], ["O", 0.4926, 0.8458, 0.6232], ["Y", 0.1628, 0.9853, 0.6749], ["O", 0.8922, 0.2258, 0.5564], ["O", 0.625, 0.3791, 0.8828], ["O", 0.3669, 0.371, 0.4424], ["O", 0.0412, 0.2924, 0.7076], ["O", 0.8697, 0.3708, 0.9836], ["O", 0.9094, 0.3388, 0.6427], ["O", 0.6465, 0.7857, 0.924], ["O", 0.5508, 0.512, 0.4706], ["O", 0.9114, 0.0625, 0.8828], ["B", 0.6013, 0.1286, 0.8431], ["O", 0.1518, 0.6029, 0.5858], ["O", 0.1262, 0.626, 0.4438], ["Y", 0.7524, 0.5263, 0.6082], ["O", 0.6054, 0.3868, 0.7592], ["O", 0.2427, 0.5047, 0.6696], ["O", 0.6882, 0.1984, 0.8213], ["O", 0.2331, 0.1323, 0.802], ["O", 0.8629, 0.8667, 0.4342], ["B", 0.939, 0.2932, 0.6796], ["O", 0.6404, 0.0745, 0.8796], ["Y", 0.7721, 0.9264, 0.9011], ["O", 0.6823, 0.756, 0.8247], ["Y", 0.4945, 0.3693, 0.8273], ["O", 0.9311, 0.2153, 0.7725], ["O", 0.6405, 0.774, 0.6953], ["O", 0.4664, 0.243, 0.9536], ["Y", 0.1159, 0.6469, 0.6531], ["O", 0.974, 0.0171, 0.4768], ["O", 0.813, 0.5292, 0.8331], ["B", 0.8901, 0.5691, 0.728], ["O", 0.6037, 0.5726, 0.7215], ["O", 0.0176, 0.8104, 0.9514], ["O", 0.9722, 0.4555, 0.4655], ["O", 0.0383, 0.229, 0.9554], ["O", 0.6393, 0.1188, 0.9868], ["O", 0.72, 0.7164, 0.4685], ["Y", 0.866, 0.1267, 0.6175], ["O", 0.0533, 0.8186, 0.6797], ["B", 0.3806, 0.1646, 0.671], ["Y", 0.4807, 0.6168, 0.5262], ["Y", 0.1557, 0.3571, 0.9015], ["O", 0.0377, 0.0727, 0.635], ["O", 0.9305, 0.5893, 0.6875], ["O", 0.4417, 0.9601, 0.4618], ["Y", 0.0817, 0.7106, 0.8896], ["O", 0.6102, 0.3677, 0.6208], ["O", 0.0644, 0.5185, 0.8801], ["O", 0.6453, 0.1519, 0.6372], ["O", 0.5008, 0.6747, 0.9672], ["O", 0.3986, 0.8683, 0.7874], ["Y", 0.234, 0.3915, 0.7243], ["O", 0.2669, 0.9321, 0.735], ["O", 0.252, 0.0441, 0.9581], ["Y", 0.394, 0.0761, 0.7632], ["O", 0.5816, 0.0888, 0.7315], ["O", 0.2339, 0.7333, 0.7667], ["O", 0.589, 0.6025, 0.6494], ["Y", 0.4706, 0.7469, 0.8385], ["O", 0.8284, 0.9882, 0.9619], ["O", 0.2822, 0.7362, 0.8701], ["O", 0.2681, 0.808, 0.6379], ["O", 0.4397, 0.4337, 0.7113], ["O", 0.0602, 0.3471, 0.5382], ["B", 0.5752, 0.2532, 0.6338], ["Y", 0.6914, 0.5871, 0.7847], ["B", 0.1459, 0.6531, 0.7808], ["O", 0.9209, 0.6703, 0.5142], ["Y", 0.744, 0.6123, 0.8874], ["B", 0.2663, 0.5872, 0.5684], ["O", 0.1668, 0.2235, 0.4597]]}, "definitions": "The barrier for holes is the channel's valence edge less the insulator's, and that for electrons is the insulator's conduction edge less the channel's. By our own rule, the glass's valence edge passes over one filled level for every 20 anions, which in oxides usually puts it 0.2 to 0.7 eV under the highest, and with nitrogen can put it further. Its conduction edge passes over up to as many empty levels that are spread over fewer than ten atoms.", "run_times": ["r²SCAN and HSE06 on the channel's crystal in our DFT code (8 atoms): 26 s on 16 vCPUs (Intel Xeon).", "melt, quench and vibrations of the glass with PET-MAD, 6 runs (110 atoms): 1,364 to 1,529 s each on 4 vCPUs (Intel Xeon).", "r²SCAN relaxation of the glass in our DFT code, 6 runs (110 atoms): 277 to 984 s each on 16 vCPUs (AMD EPYC, Intel Xeon).", "levels of the glass in our DFT code, once with HSE06 and twice with dielectric-dependent PBE0, 6 runs (110 atoms): 266 to 336 s each on 16 vCPUs (AMD EPYC).", "melt and quench of the insulator on the channel with PET-MAD, 10 runs (224 atoms): 528 to 1,653 s each on 16 vCPUs (AMD EPYC, Intel Xeon).", "r²SCAN relaxation of the stack in our DFT code, 10 runs (224 atoms): 111 to 186 s each on 16 vCPUs (AMD EPYC, Intel Xeon)."]}